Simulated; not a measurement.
{"formula": "SrMoON2", "space_group": "P1", "property": "electric field gradients and quadrupole couplings", "method": {"name": "r²SCAN", "program": "dft", "known_error": "In our tests on 74 crystals, 83 quadrupole couplings of various elements lay typically 10% from the measured ones, and within 25% four times in five, though small ones can be far off."}, "notes": ["The gradients are for atoms at rest. Vzz is the tensor's principal value of largest size. A coupling is the size of eQVzz/h, for the isotope's tabulated quadrupole moment Q (Stone, IAEA, INDC(NDS)-0833, 2021). A site's number counts its element's sites in the structure's order.", "The remaining notes are on the crystal's structure and ground state.", "The gap in r²SCAN is typically 20 to 30% too narrow, by our tests."], "caution": "Some of these results are doubtful; see the notes after them.", "values": {"sites": {"Sr1": {"Vzz_1e21_V_per_m2": 1.98, "asymmetry": 0.88, "isotope": "87Sr", "quadrupole_coupling_size_MHz": 14.6, "highest_NQR_line_MHz": 2.27}, "Sr2": {"Vzz_1e21_V_per_m2": -3.91, "asymmetry": 0.38, "isotope": "87Sr", "quadrupole_coupling_size_MHz": 28.8, "highest_NQR_line_MHz": 4.75}, "Sr3": {"Vzz_1e21_V_per_m2": 2.44, "asymmetry": 0.64, "isotope": "87Sr", "quadrupole_coupling_size_MHz": 18.0, "highest_NQR_line_MHz": 2.9}, "Sr4": {"Vzz_1e21_V_per_m2": 2.88, "asymmetry": 0.86, "isotope": "87Sr", "quadrupole_coupling_size_MHz": 21.3, "highest_NQR_line_MHz": 3.32}, "Mo1": {"Vzz_1e21_V_per_m2": 5.44, "asymmetry": 0.62, "isotope": "95Mo", "quadrupole_coupling_size_MHz": 2.89, "highest_NQR_line_MHz": 0.815}, "Mo2": {"Vzz_1e21_V_per_m2": 7.18, "asymmetry": 0.14, "isotope": "95Mo", "quadrupole_coupling_size_MHz": 3.82, "highest_NQR_line_MHz": 1.14}, "Mo3": {"Vzz_1e21_V_per_m2": 5.42, "asymmetry": 0.53, "isotope": "95Mo", "quadrupole_coupling_size_MHz": 2.89, "highest_NQR_line_MHz": 0.824}, "Mo4": {"Vzz_1e21_V_per_m2": -11.3, "asymmetry": 0.77, "isotope": "95Mo", "quadrupole_coupling_size_MHz": 5.99, "highest_NQR_line_MHz": 1.65}, "O1": {"Vzz_1e21_V_per_m2": 5.25, "asymmetry": 0.25, "isotope": "17O", "quadrupole_coupling_size_MHz": 3.25, "highest_NQR_line_MHz": 0.963}, "O2": {"Vzz_1e21_V_per_m2": 5.77, "asymmetry": 0.08, "isotope": "17O", "quadrupole_coupling_size_MHz": 3.57, "highest_NQR_line_MHz": 1.07}, "O3": {"Vzz_1e21_V_per_m2": 4.38, "asymmetry": 0.34, "isotope": "17O", "quadrupole_coupling_size_MHz": 2.71, "highest_NQR_line_MHz": 0.796}, "O4": {"Vzz_1e21_V_per_m2": 5.44, "asymmetry": 0.21, "isotope": "17O", "quadrupole_coupling_size_MHz": 3.37, "highest_NQR_line_MHz": 1.0}, "N1": {"Vzz_1e21_V_per_m2": 3.44, "asymmetry": 0.93, "Vzz_axis": "at 90° to its shortest bond (to Mo)", "isotope": "14N", "quadrupole_coupling_size_MHz": 1.7, "highest_NQR_line_MHz": 1.67}, "N2": {"Vzz_1e21_V_per_m2": -3.79, "asymmetry": 0.76, "Vzz_axis": "towards a neighbouring Mo", "isotope": "14N", "quadrupole_coupling_size_MHz": 1.87, "highest_NQR_line_MHz": 1.76}, "N3": {"Vzz_1e21_V_per_m2": 3.05, "asymmetry": 0.29, "Vzz_axis": "at 86° to its shortest bond (to Mo)", "isotope": "14N", "quadrupole_coupling_size_MHz": 1.51, "highest_NQR_line_MHz": 1.24}, "N4": {"Vzz_1e21_V_per_m2": 3.12, "asymmetry": 0.57, "Vzz_axis": "at 78° to its shortest bond (to Mo)", "isotope": "14N", "quadrupole_coupling_size_MHz": 1.54, "highest_NQR_line_MHz": 1.38}, "N5": {"Vzz_1e21_V_per_m2": 2.21, "asymmetry": 0.04, "Vzz_axis": "at 90° to its shortest bond (to Mo)", "isotope": "14N", "quadrupole_coupling_size_MHz": 1.09, "highest_NQR_line_MHz": 0.83}, "N6": {"Vzz_1e21_V_per_m2": 3.01, "asymmetry": 0.49, "Vzz_axis": "at 84° to its shortest bond (to Mo)", "isotope": "14N", "quadrupole_coupling_size_MHz": 1.49, "highest_NQR_line_MHz": 1.3}, "N7": {"Vzz_1e21_V_per_m2": 2.96, "asymmetry": 0.77, "Vzz_axis": "at 85° to its shortest bond (to Mo)", "isotope": "14N", "quadrupole_coupling_size_MHz": 1.46, "highest_NQR_line_MHz": 1.38}, "N8": {"Vzz_1e21_V_per_m2": 4.42, "asymmetry": 0.08, "Vzz_axis": "at 88° to its shortest bond (to Mo)", "isotope": "14N", "quadrupole_coupling_size_MHz": 2.18, "highest_NQR_line_MHz": 1.68}}}, "structure": {"cell": {"a": 5.609, "b": 5.685, "c": 9.839, "alpha": 75.33, "beta": 74, "gamma": 61.17}, "sites": [["Sr", "1a", 0, 0, 0], ["Sr", "1a", 0.228, 0.2841, 0.2435], ["Sr", "1a", 0.4872, 0.5437, 0.4799], ["Sr", "1a", 0.7428, 0.7708, 0.7432], ["Mo", "1a", 0.1072, 0.1617, 0.6083], ["Mo", "1a", 0.3952, 0.3865, 0.8533], ["Mo", "1a", 0.6302, 0.6259, 0.103], ["Mo", "1a", 0.8351, 0.9329, 0.367], ["O", "1a", 0.2409, 0.7508, 0.2723], ["O", "1a", 0.2714, 0.1744, 0.7846], ["O", "1a", 0.4901, 0.0067, 0.0406], ["O", "1a", 0.775, 0.7118, 0.2703], ["N", "1a", 0.0112, 0.4991, 0.5287], ["N", "1a", 0.2674, 0.6978, 0.7444], ["N", "1a", 0.468, 0.5324, 0.0038], ["N", "1a", 0.5165, 1.0069, 0.5044], ["N", "1a", 0.7382, 0.2445, 0.2459], ["N", "1a", 0.7605, 0.2203, 0.7693], ["N", "1a", 0.9718, 0.5125, 0.0023], ["N", "1a", 0.9976, 0.0334, 0.498]], "relaxed_in": "r²SCAN", "starting_structure": "a calculated one from the Open Quantum Materials Database"}, "ground_state": {"method": "r²SCAN", "program": "dft", "energy_above_hull_meV_per_atom": 0, "magnetic_order": "none"}, "notes_on_the_results": {"notes": ["By Löwdin's projections, N1's p orbital along the axis of Vzz holds 1.24 electrons, and the two across it 1.36 each on average; N2's p orbital along the axis of Vzz holds 1.38 electrons, and the two across it 1.28 each on average; N8's p orbital along the axis of Vzz holds 1.22 electrons, and the two across it 1.40 each on average. These counts move charge from anions to cations, so they compare only between sites with like neighbours, and to about 0.03 electron. In our tests an imbalance of under 0.2 electron followed the gradient poorly.", "Where the asymmetry is near 1, Vzz's sign and axis say little."]}, "run_times": {"this_property": ["r²SCAN single point with electric field gradients (20 atoms, 168 k-points): 22 s on 16 vCPUs (AMD EPYC).", "r²SCAN single point (20 atoms, 168 k-points): 27 s on 16 vCPUs (AMD EPYC).", "Together these used 13 vCPU-minutes."]}}